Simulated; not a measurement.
{"formula": "La3NiRh2InSn2", "space_group": "Amm2", "property": "Mössbauer parameters", "of": {"nucleus": "119Sn"}, "method": {"name": "r²SCAN", "program": "dft", "known_error": "In our tests its isomer shifts missed 27 measured ones by 0.12 mm/s on average, and its splittings were typically a quarter off, and too large for tin(II)."}, "notes": ["The parameters are for atoms at rest. Velocities are for the γ ray of 23.87 keV. The splitting has the sign of eQVzz, for the excited level's tabulated quadrupole moment Q of −132 mb (Stone, IAEA, INDC(NDS)-0833, 2021).", "The isomer shift is against CaSnO₃ or SnO₂, from the density at the nucleus by a straight line that is fitted to the measured shifts of 27 sites. How well it ranks similar crystals hasn't been tested.", "Spin–orbit coupling is left out, which can move the gradients at and beside In and Sn. In our tests it moved some heavy elements' by next to nothing, and Bi's in Bi₂Se₃ by over half."], "values": {"sites": {"Sn": {"isomer_shift_mm_per_s": 1.81, "quadrupole_splitting_mm_per_s": -0.77, "Vzz_1e21_V_per_m2": 8.75, "asymmetry": 0.61, "Vzz_axis": "at 50° to its shortest bond (to Ni)"}}}, "structure": {"cell": {"a": 4.174, "b": 12.989, "c": 7.541}, "sites": [["La", "2a", 0, 0, 0], ["La", "4d", 0, 0.2089, 0.3763], ["Ni", "2a", 0, 0, 0.594], ["Rh", "4e", 0.5, 0.1688, 0.0783], ["In", "2b", 0.5, 0, 0.3439], ["Sn", "4e", 0.5, 0.119, 0.7017]], "relaxed_in": "r²SCAN", "starting_structure": "a calculated one from the Open Quantum Materials Database"}, "ground_state": {"method": "r²SCAN", "program": "dft", "energy_above_hull_meV_per_atom": 2, "magnetic_order": "none"}, "notes_on_the_results": {"notes": ["By Löwdin's projections, Sn's valence shell holds 1.35 s and 2.86 p electrons, of which the p orbital along the axis of Vzz holds 0.87 electrons, and the two across it 1.00 each on average. These counts move charge from anions to cations, so they compare only between sites with like neighbours, and to about 0.03 electron. In our tests an imbalance of under 0.2 electron followed the gradient poorly. In a few test crystals an s electron was worth about +3.6 mm/s of shift, and a p electron −0.4."]}, "run_times": {"this_property": ["r²SCAN single point with electric field gradients, 2 runs (9 atoms): 30 s (960 k-points) and 46 s (1,920 k-points) on 16 vCPUs (AMD EPYC).", "r²SCAN single point (9 atoms, 432 k-points): 47 s on 4 vCPUs (AMD EPYC).", "Together these used 23 vCPU-minutes."]}}